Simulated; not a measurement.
{"formula": "Tl2CN2", "space_group": "P-1", "property": "spin–orbit splittings at the band edges", "method": {"name": "r²SCAN with spin–orbit coupling", "program": "dft", "known_error": "In our tests on 11 semiconductors with no atom heavier than tellurium, r²SCAN's split-off energies were typically 5% under the measured ones (in Carrier and Wei, arXiv:cond-mat/0403409), while its gaps are usually too narrow, and its spin splittings have had only one test against measurement (Sakano et al., arXiv:1205.3005)."}, "notes": ["The bands, and so the gap, were made self-consistent with spin–orbit coupling, with no atom moved.", "The crystal has an inversion, which with time reversal keeps every level twofold, so no band's spins are split.", "Coordinates of k are in the reciprocal axes of the conventional cell.", "The remaining notes are on the crystal's structure and ground state.", "The gap in r²SCAN+rVV10 is typically 20 to 30% too narrow, by our tests."], "values": {"r²SCAN_gap_without_the_coupling_eV": 1.81, "r²SCAN_gap_with_the_coupling_eV": 1.72, "valence_top_at": "near k = (−0.4, 0.13, 0.52)", "conduction_bottom_at": "near k = (0.24, 0.3, −0.02)", "valence_spin_splitting_meV": 0, "valence_spin_splitting_coefficient_α_eV_Å": 0, "conduction_spin_splitting_meV": 0, "conduction_spin_splitting_coefficient_α_eV_Å": 0}, "structure": {"cell": {"a": 5.347, "b": 6.521, "c": 9.578, "alpha": 98.48, "beta": 98.69, "gamma": 113.68}, "sites": [["Tl", "2i", 0.0819, 0.9394, 0.3201], ["Tl", "2i", 0.3179, 0.6794, 0.9528], ["Tl", "2i", 0.3837, 0.5676, 0.3148], ["C", "1a", 0, 0, 0], ["C", "2i", 0.2683, 0.7361, 0.6399], ["N", "2i", 0.0992, 0.761, 0.7062], ["N", "2i", 0.2156, 0.0085, 0.0734], ["N", "2i", 0.448, 0.7116, 0.5815]], "relaxed_in": "r²SCAN+rVV10", "starting_structure": "a calculated one from the Materials Project"}, "ground_state": {"method": "r²SCAN+rVV10", "program": "dft", "energy_above_hull_meV_per_atom": 83, "magnetic_order": "none"}, "notes_on_the_results": {"notes": ["Without the coupling, neither edge is a threefold level that lies clear of the other bands, so no split-off energy is given."]}, "run_times": {"this_property": ["r²SCAN single point (15 atoms, 40 k-points): 11 s on 4 vCPUs (AMD EPYC).", "r²SCAN single point (15 atoms, 160 k-points): 12 s on 16 vCPUs (AMD EPYC).", "r²SCAN single point with band energies, 3 runs (15 atoms, 40 k-points): from 9 s (bands at 82 k-points) to 13 s (bands at 143 k-points) on 16 vCPUs (AMD EPYC), summing to 32 s.", "r²SCAN+SOC single point with band energies (15 atoms, 40 k-points, with a search for the band edges over many further k-points): 16 s on 16 vCPUs (AMD EPYC).", "Together these used 17 vCPU-minutes."]}}